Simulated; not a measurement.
{"formula": "La2IrSn2", "space_group": "C2/m", "property": "Mössbauer parameters", "of": {"nucleus": "193Ir"}, "method": {"name": "r²SCAN", "program": "dft", "known_error": "These runs use's own PAW data, which differ from the ground state's."}, "notes": ["Spin–orbit coupling is left out, which can move the gradients at and beside Ir and Sn. In our tests it moved some heavy elements' by next to nothing, and Bi's in Bi₂Se₃ by over half."], "structure": {"cell": {"a": 12.049, "b": 4.262, "c": 12.606, "beta": 118.66}, "sites": [["La", "4i", 0.0855, 0, 0.3819], ["La", "4i", 0.2805, 0, 0.8559], ["Ir", "4i", 0.4294, 0, 0.2068], ["Sn", "4i", 0.0343, 0, 0.9075], ["Sn", "4i", 0.3711, 0, 0.3882]], "relaxed_in": "r²SCAN", "starting_structure": "a guess, made by putting other elements into a known structure and scaling its cell"}, "values": {"sites": {"Ir": {"isomer_shift_mm_per_s": 0.82, "quadrupole_splitting_mm_per_s": 5.04, "Vzz_1e21_V_per_m2": 31.8, "asymmetry": 0.41, "Vzz_axis": "at 89° to its shortest bond (to Sn)"}}}, "ground_state": {"method": "r²SCAN", "program": "dft", "energy_above_hull_meV_per_atom": 50, "magnetic_order": "none"}, "notes_on_the_results": {"notes": ["The parameters are for atoms at rest. Velocities are for the γ ray of 73 keV. The splitting has the sign of eQVzz, for the ground level's tabulated quadrupole moment Q of +751 mb (Stone, IAEA, INDC(NDS)-0833, 2021).", "By Löwdin's projections in the DFT code, Ir's d orbitals hold 8.14 electrons, and dxy + dx²−y² − (dxz + dyz)/2 − dz² is −0.13, with z along the axis of Vzz. These counts move charge from anions to cations, so they compare only between sites with like neighbours, and to about 0.03 electron. A positive imbalance makes Vzz more positive, but uneven p orbitals, which aren't counted, often outweigh it.", "The isomer shift is against Ir metal, from the density at the nucleus by a straight line that is fitted to the measured shifts of 7 sites. So few sites make the known error itself unsure, and five of them are complex ions, which we calculated in salts of our own choice.", "The remaining notes are on the crystal's structure and ground state.", "Another structure of this formula, one from Alexandria in space group C2/m too but with its atoms arranged differently, lies 31 meV per atom below the crystal."]}, "run_times": {"this_property": ["r²SCAN single point with electric field gradients (10 atoms, 1,600 k-points): 2.2 min on 16 vCPUs (Intel Xeon).", "r²SCAN single point with electric field gradients on a coarser k-mesh as a check (10 atoms, 675 k-points): 4.6 min on 4 vCPUs (Intel Xeon).", "r²SCAN single point (10 atoms, 320 k-points): 27 s on 16 vCPUs (AMD EPYC).", "Together these used 61 vCPU-minutes."]}}